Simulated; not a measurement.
{"formula": "Ba2LaSbO6", "space_group": "Fm-3m", "property": "spin–orbit splittings at the band edges", "method": {"name": "r²SCAN with spin–orbit coupling", "program": "dft", "known_error": "In our tests on 11 semiconductors with no atom heavier than tellurium, r²SCAN's split-off energies were typically 5% under the measured ones (in Carrier and Wei, arXiv:cond-mat/0403409), while its gaps are usually too narrow, and its spin splittings have had only one test against measurement (Sakano et al., arXiv:1205.3005)."}, "notes": ["The bands, and so the gap, were made self-consistent with spin–orbit coupling, with no atom moved.", "The crystal has an inversion, which with time reversal keeps every level twofold, so no band's spins are split.", "The remaining notes are on the crystal's structure and ground state.", "The gap in r²SCAN is typically 20 to 30% too narrow, by our tests."], "caution": "The crystal's structure or ground state is in some doubt; see the notes after the results.", "values": {"r²SCAN_gap_without_the_coupling_eV": 4.94, "r²SCAN_gap_with_the_coupling_eV": 4.94, "valence_top_at": "Γ", "conduction_bottom_at": "Γ", "valence_split_off_energy_eV": 0.017, "valence_spin_splitting_meV": 0, "valence_spin_splitting_coefficient_α_eV_Å": 0, "conduction_spin_splitting_meV": 0, "conduction_spin_splitting_coefficient_α_eV_Å": 0}, "structure": {"cell": {"a": 8.667}, "sites": [["Ba", "8c", 0.25, 0.25, 0.25], ["La", "4a", 0, 0, 0], ["Sb", "4b", 0.5, 0.5, 0.5], ["O", "24e", 0.2705, 0, 0]], "relaxed_in": "r²SCAN", "starting_structure": "a calculated one from the Open Quantum Materials Database"}, "ground_state": {"method": "r²SCAN", "program": "dft", "energy_above_hull_meV_per_atom": 9, "magnetic_order": "none"}, "notes_on_the_results": {"notes": ["Without the coupling, the valence edge at Γ is a threefold level. With it, the edge there is fourfold, counting spins, and a twofold level lies 17 meV lower, which is the split-off energy.", "Without the coupling, the conduction edge isn't a threefold level that lies clear of the other bands, so it gets no split-off energy.", "The remaining notes are on the crystal's structure and ground state.", "The crystal lies 9 meV per atom above another structure of this formula, one from the Materials Project in space group R-3."]}, "run_times": {"this_property": ["r²SCAN+SOC single point with band energies (10 atoms, 4×4×4 k-mesh, with a search for the band edges over many further k-points): 7 s on 16 vCPUs (AMD EPYC)."]}}